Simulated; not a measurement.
{"molecule": "W(tBu)F5", "what": "The cross section and rate for the ionisation of (tert-butyl)pentafluorotungsten by electrons, with its polarisability, in the gas", "formula": "C4H9F5W", "ligands": {"tBu": "tert-butyl"}, "about": "Each species is calculated as one molecule in vacuum, in its lowest form found. Molecules are chosen to fill series, and some have never been made.", "series": ["The ions of WF5X, in the gas"], "method": {"structure": "The lowest form found of the neutral, a singlet, from starts that the learned potential OrbMol-v2 proposed. It was relaxed in ωB97X-D3(BJ), in PySCF.", "cross_section": "The binary-encounter-Bethe (BEB) model of Kim and Rudd (Phys. Rev. A 50, 3954), a formula with no fitted constant, on the binding and kinetic energies of Hartree–Fock orbitals from PySCF 2.15.1. Those are in def2-TZVP. The level with the largest share (100%) of the orbital that ωB97X-D3(BJ)'s ion lacks is moved to ωB97M-V's vertical ionisation energy, as is any that lies above that, and the others keep Hartree–Fock's energies, which are often too deep. The rates depend strongly on those levels, so they're rougher than the peak. It's the total over all the ions that a collision gives, but leaves out excitation followed by autoionisation. Orbitals of like energies are listed together. Atoms beyond Ne have that basis uncontracted, and SBKJC core potentials, after Huo and Kim (Chem. Phys. Lett. 319, 576). Ionisation from those cores is left out.", "on_G₀W₀'s_levels": "The same sum, on ωB97X-D3(BJ)'s orbitals in that basis, with their binding energies from PySCF's G₀W₀ (density-fitted, by analytic continuation), and with no level moved. Each estimates a band of the photoelectron spectrum, without spin–orbit coupling, though beyond about 20 eV a real band often breaks up into satellites. Levels that DFT puts deeper than 40 eV only keep DFT's energies, and are marked so. A level's make-up is Löwdin's, in the free atoms' orbitals.", "dipole_and_polarisability": "ωB97M-V without its VV10 term, in PySCF, with all electrons in x2c-TZVPPall and diffuse functions. The polarisability is the electronic part alone, from the dipole in small static fields."}, "checks_against_measurements": ["On 1 measured peak cross section of a transition metal's compound, BEB on Hartree–Fock's levels is off by 0.30 Å² (2.0%), but that is too few to judge. BEB on G₀W₀'s levels is off by 9.7%.", "The rates, and the cross sections away from the peak, aren't checked.", "On 23 measured first photoelectron bands of transition metals' compounds (mostly closed shells), G₀W₀ is off by a mean of 0.25 eV (2.6%) and at most 0.7 eV, which passes the limit of 5% that was set beforehand. Their deeper levels aren't checked.", "On 16 measured polarisabilities (of hydrides, halides, three metallocenes and OsO4), ωB97M-V is off by a mean of 0.31 Å³ (3.6%), which passes the limit of 6% that was set beforehand, as do its trends. It had no case like this one, so this counts as unchecked."], "vertical_ionisation_energy_eV": {"ωB97M-V": 10.32, "PBE0-D3(BJ)": 10.14, "r²SCAN-D4": 9.88, "B2GP-PLYP-D3(BJ)": 10.28}, "Hartree–Fock_orbitals_[binding_eV,kinetic_eV,electrons]": [[11.7, 45.4, 2, "moved to the ionisation energy"], [13.7, 34.4, 4], [14.7, 29.9, 2], [15.3, 30.8, 4], [16.6, 49.0, 4], [17.2, 41.1, 2], [17.2, 88.7, 2], [17.5, 77.1, 4], [18.1, 82.2, 6], [18.6, 80.4, 4], [19.0, 73.2, 2], [19.3, 64.2, 2], [20.0, 71.3, 4], [20.8, 73.0, 4], [21.4, 75.2, 2], [21.5, 41.4, 2], [26.2, 34.9, 4], [30.4, 35.1, 2], [42.7, 107.7, 6], [43.8, 103.5, 4], [60.2, 50.7, 6], [100.7, 37.1, 2], [306.4, 435.9, 8], [716.0, 1013.4, 10]], "BEB_cross_section_Å²": {"12 eV": 0.167, "15 eV": 0.623, "20 eV": 2.93, "30 eV": 8.57, "50 eV": 14.4, "70 eV": 16.6, "100 eV": 17.3, "200 eV": 15.2, "500 eV": 9.65, "1000 eV": 6.06}, "its_peak": {"eV": 99, "Å²": 17.3}, "BEB_rate_coefficient_for_Maxwellian_electrons_m³_per_s": {"kT = 2 eV": {"value": 1.2e-16, "with_the_methods'_highest_and_lowest_ionisation_energies": [1.2e-16, 1.4e-16]}, "kT = 3 eV": {"value": 1.3e-15, "with_the_methods'_highest_and_lowest_ionisation_energies": [1.3e-15, 1.4e-15]}, "kT = 5 eV": {"value": 1.2e-14, "with_the_methods'_highest_and_lowest_ionisation_energies": [1.2e-14, 1.2e-14]}, "kT = 10 eV": {"value": 8.2e-14, "with_the_methods'_highest_and_lowest_ionisation_energies": [8.2e-14, 8.3e-14]}}, "on_G₀W₀'s_levels": {"G₀W₀_levels_[binding_eV,kinetic_eV,electrons,make-up]": [[10.5, 48.0, 2, "44% C 2p, 20% W 5d"], [12.6, 35.5, 4, "72% C 2p, 24% H 1s"], [13.7, 33.0, 2, "55% C 2p, 38% H 1s"], [14.0, 41.3, 4, "49% C 2p, 29% H 1s"], [14.4, 73.6, 2, "71% F 2p"], [14.5, 85.3, 4, "88% F 2p"], [15.1, 77.0, 4, "80% F 2p"], [15.4, 81.4, 4, "90% F 2p"], [15.7, 40.7, 2, "51% C 2p, 22% F 2p"], [15.8, 55.5, 2, "47% F 2p, 35% C 2p"], [16.0, 76.9, 4, "85% F 2p"], [16.4, 73.1, 2, "80% F 2p"], [16.9, 44.9, 2, "42% C 2p, 32% F 2p"], [17.3, 66.8, 4, "68% F 2p, 20% W 5d"], [17.9, 72.4, 4, "76% F 2p"], [18.3, 77.6, 2, "74% F 2p"], [18.9, 38.0, 2, "34% C 2p, 27% C 2s"], [22.9, 35.7, 4, "48% C 2s, 32% H 1s"], [26.0, 35.8, 2, "65% C 2s"], [36.2, 109.3, 6, "94% F 2s"], [37.1, 104.3, 4, "84% F 2s"], [53.8, 50.3, 6, "96% W 5p", "DFT's"], [89.6, 37.5, 2, "97% W 5s", "DFT's"], [280.2, 435.5, 8, "99% C 1s", "DFT's"], [674.4, 1012.9, 10, "100% F 1s", "DFT's"]], "BEB_cross_section_Å²": {"12 eV": 0.141, "15 eV": 0.986, "20 eV": 4.76, "30 eV": 11.5, "50 eV": 18.0, "70 eV": 20.3, "100 eV": 20.8, "200 eV": 17.9, "500 eV": 11.3, "1000 eV": 7.03}, "its_peak": {"eV": 94, "Å²": 20.8}, "BEB_rate_coefficient_for_Maxwellian_electrons_m³_per_s": {"kT = 2 eV": 1.7e-16, "kT = 3 eV": 1.9e-15, "kT = 5 eV": 1.7e-14, "kT = 10 eV": 1.1e-13}, "agreement": "Its first level, at 10.48 eV, is 2% above ωB97M-V's vertical ionisation energy without its spin–orbit shift. Its peak is 20% above that on Hartree–Fock's levels, and its rate at kT = 3 eV is 49% above theirs."}, "in_ωB97M-V": {"dipole_moment_D": 3.06, "mean_polarisability_Å³": 14.6}, "atoms_in_ωB97X-D3(BJ)_Å": "W 0.000 0.000 0.000; C 2.664 -1.089 -0.465; C 1.234 -1.657 -0.600; C 0.949 -2.008 -2.070; C 1.044 -2.896 0.272; H 2.921 -0.839 0.574; H 2.831 -0.202 -1.096; H 3.368 -1.867 -0.808; H 1.152 -1.169 -2.751; H -0.091 -2.333 -2.215; H 1.609 -2.844 -2.358; H 1.697 -3.704 -0.100; H 1.303 -2.706 1.322; H 0.005 -3.258 0.223; F 0.715 -0.478 1.643; F -1.404 0.610 1.058; F -1.335 -1.201 -0.498; F -0.146 0.636 -1.726; F 1.121 1.470 0.143", "run_times": ["ωB97X-D3(BJ) relaxations of a neutral species, with its vibrations, and its single points in four functionals and with spin–orbit coupling, and its ions at that structure, its Hartree–Fock orbitals and its dipole in small fields, in PySCF (19 atoms): 1,512 s on 16 vCPUs (AMD EPYC).", "ωB97X-D3(BJ) single points of a neutral and its cation, with the neutral's Hartree–Fock orbitals and G0W0 levels, in PySCF (19 atoms): 316 s on 16 vCPUs (AMD EPYC)."]}